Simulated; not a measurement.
{"formula": "Zn2MoO4(TeO3)", "space_group": "P2_1", "property": "relaxed structure and ground state", "method": {"name": "PBEsol", "program": "dft", "in_general": "The crystal is relaxed with density functional theory in a plane-wave PAW code, using PBEsol, a GGA functional, with spin. DFT starts from a learned potential's guess (PET-MAD or PET-OMat) where that lies near the starting structure, and from the starting structure too where the guess goes far. A few collinear magnetic orders are tried wherever a moment survives, and the relaxation keeps the starting symmetry unless such an order lowers it. All this is at 0 K, for perfectly ordered crystals, without zero-point energy, spin–orbit coupling, a Hubbard U or long-range dispersion forces."}, "structure": {"cell": {"a": 5.15, "b": 8.486, "c": 7.224, "beta": 100.27}, "sites": [["Zn", "2a", 0.0227, 0, 0.2577], ["Zn", "2a", 0.445, 0.175, 0.984], ["Mo", "2a", 0.4167, 0.671, 0.4844], ["Te", "2a", 0.0069, 0.8855, 0.8514], ["O", "2a", 0.1887, 0.3455, 0.9532], ["O", "2a", 0.2082, 0.6965, 0.8653], ["O", "2a", 0.2106, 0.5226, 0.5482], ["O", "2a", 0.245, 0.8504, 0.4476], ["O", "2a", 0.2484, 0.9901, 0.0443], ["O", "2a", 0.2886, 0.1933, 0.3414], ["O", "2a", 0.5059, 0.1105, 0.7337]], "relaxed_in": "PBEsol", "starting_structure": "a measured one from the Crystallography Open Database", "before_relaxation": {"space_group": "P2_1", "cell": {"a": 5.178, "b": 8.409, "c": 7.241, "beta": 99.35}, "sites": [["Zn", "2a", 0.022, 0, 0.2605], ["Zn", "2a", 0.4488, 0.1796, 0.9894], ["Mo", "2a", 0.4222, 0.6718, 0.4842], ["Te", "2a", 0.0161, 0.8909, 0.855], ["O", "2a", 0.1885, 0.3497, 0.9567], ["O", "2a", 0.2038, 0.6986, 0.8655], ["O", "2a", 0.2233, 0.5185, 0.551], ["O", "2a", 0.2439, 0.848, 0.4499], ["O", "2a", 0.2551, 0.9883, 0.0461], ["O", "2a", 0.2916, 0.1963, 0.3427], ["O", "2a", 0.4939, 0.1125, 0.7319]]}}, "values": {"volume_Å3_per_atom": 14.12, "density_g_per_cm3": 4.98, "formation_energy_eV_per_atom": -1.575, "band_gap_eV": 3.32, "least_direct_gap_eV": 3.34, "magnetic_order": "none"}, "measured": ["Measured at 293 K: a = 5.178 Å, b = 8.409 Å, c = 7.241 Å and β = 99.35° (Nguyen et al., Inorganic Chemistry, 2011; COD 4325287). The relaxed volume is 0.1% smaller. In the measured cell, the relaxed fractional coordinates put every atom within 0.08 Å of its measured place."], "notes_on_the_results": {"notes": ["Relaxed Zn₂MoO₄(TeO₃): space group P2_1, 22 atoms in the primitive cell, 14.12 Å³ per atom, 4.98 g/cm³", "Neighbours: Zn1 has 6 O at 2.01 to 2.15 Å [ZnO₆ octahedron, angles 74 to 105°]. Zn2 has 4 O at 1.93 to 1.97 Å [ZnO₄ tetrahedron, angles 99 to 122°]. Mo has 4 O (2 at 1.76, 1 at 1.77 and 1 at 1.80 Å) [MoO₄ tetrahedron]. Te has 4 O (2 at 1.90, 1 at 1.91 and 1 at 2.48 Å) [TeO₃ trigonal pyramid]. O1, O2 and O5 have 1 Te at 1.90 to 1.91 Å and 2 Zn at 1.93 to 2.15 Å. O3, O4 and O7 have 1 Mo at 1.76 to 1.77 Å and 1 Zn at 1.97 to 2.06 Å (Mo–O–Zn 136 to 147°). O6 has 1 Mo at 1.80 Å, 1 Zn at 2.15 Å (Mo–O–Zn 122°) and 1 Te at 2.48 Å. The shortest Zn–Mo distance is 3.46 Å and Zn–Zn 3.52 Å.", "Formation energy: −1.575 eV per atom, from hcp Zn (space group P6_3/mmc), bcc Mo (space group Im-3m), trigonal Te (space group P3_121) and O₂ molecules.", "Magnetism: no moments survive from a start with parallel spins.", "Band gap (PBEsol): 3.32 eV, indirect, from a point near k = (0, 0.35, 0) to Γ. At their nearest, the two edges' k-points lie 0.26 Å⁻¹ apart. The least direct gap is 3.34 eV, at Γ. Here k is in the reciprocal axes of the conventional cell."]}, "run_times": {"this_calculation": ["The learned potential PET-MAD, first guess at the structure, which DFT may not use (22 atoms): 12 s on 4 vCPUs (AMD EPYC).", "PBEsol single point, 2 runs (22 atoms): 64 s (36 k-points, spin-polarised) and 77 s (120 k-points) on 4 vCPUs (Intel Xeon).", "PBEsol relaxation (22 atoms, 36 k-points, 8 steps): 23 s on 16 vCPUs (Intel Xeon).", "PBEsol single point with band energies (22 atoms, 36 k-points, bands at 95 k-points): 29 s on 16 vCPUs (Intel Xeon).", "PBEsol single point with band energies, 2 runs (22 atoms, 36 k-points): 39 s (bands at 9 k-points) and 52 s (bands at 25 k-points) on 4 vCPUs (Intel Xeon).", "Together these used 30 vCPU-minutes."]}}